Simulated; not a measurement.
{"formula": "TlCoCrSe3", "space_group": "P2_1/m", "property": "effective masses", "method": {"name": "r²SCAN without spin–orbit coupling or phonons, as the bare bands' conductivity masses, averaged over each edge's carriers at 300 K", "program": "The DFT code and BoltzTraP2 26.3.1", "known_error": "We have no test on magnets, whose masses depend strongly on the functional."}, "notes": ["A carrier's mass is the harmonic mean over directions.", "The distance to the next band is the least at one k-point, among the states within 0.1 eV of the edge.", "Spin–orbit coupling on its heavy atoms can change the masses markedly.", "The moments are held in their order, which a real crystal may have lost at 300 K. Another order, even of nearly the same energy, can halve or double a heavy mass.", "The remaining notes are on the crystal's structure and ground state.", "r²SCAN's large moments can open a gap in a chalcogenide or pnictide of Fe, Co or Ni that is really a metal, as FeSe is, though a real gap may also be over twice as wide.", "r²SCAN can choose the wrong magnetic order, or give one to a crystal that really has none."], "caution": "Some of these results are doubtful; see the notes after them.", "structure": {"cell": {"a": 8.498, "b": 3.814, "c": 10.175, "beta": 119.4}, "sites": [["Tl", "2e", 0.0181, 0.25, 0.2407], ["Co", "2e", 0.5294, 0.25, 0.6056], ["Cr", "2e", 0.4688, 0.25, 0.1418], ["Se", "2e", 0.3317, 0.25, 0.8609], ["Se", "2e", 0.6654, 0.25, 0.4442], ["Se", "2e", 0.7423, 0.25, 0.8659]], "relaxed_in": "r²SCAN", "starting_structure": "a calculated one from the Alexandria database"}, "values": {"electron_mass_mₑ": 2.4, "electron_masses_by_direction_mₑ": {"along b": 1.2, "along a": 2.7, "normal to the ab plane": 12}, "electron_density_of_states_mass_mₑ": 3.5, "effective_density_of_conduction_states_at_300_K_per_cm3": 1.6e+20, "distance_to_the_next_conduction_band_of_its_spin_eV": 0.0, "hole_mass_mₑ": 0.8, "hole_masses_by_direction_mₑ": {"along a": 0.37, "along b": 1.0, "normal to the ab plane": 23}, "hole_density_of_states_mass_mₑ": 1.6, "effective_density_of_valence_states_at_300_K_per_cm3": 4.9e+19, "distance_to_the_next_valence_band_of_its_spin_eV": 0.04}, "ground_state": {"method": "r²SCAN", "program": "dft", "energy_above_hull_meV_per_atom": 18, "magnetic_order": "antiferromagnetic"}, "notes_on_the_results": {"notes": ["Two bands of one spin meet at the conduction bottom, to within 5 meV.", "The gap of these bands, 0.36 eV, is well under HSE06's, 0.88, but HSE06 can overstate the gaps of such compounds, so either may be the nearer.", "The real crystal may be a metal, without these band edges.", "The magnetic cell is twice as large as the crystal's primitive cell. That folds the bands, so the next band can be the same one, brought from another wavevector.", "The remaining notes are on the crystal's structure and ground state.", "The crystal's relaxation moved far from the starting structure.", "The ground state's band edges weren't searched for again with spin–orbit coupling, so its gap with that may be too wide."]}, "run_times": {"this_property": ["r²SCAN single point with band energies, 7 runs (24 atoms, 80 k-points, spin-polarised): from 49 s (bands at 1 k-point) to 4.7 min (bands at 320 k-points) on 16 vCPUs (Intel Xeon), summing to 20 min.", "BoltzTraP2, band interpolation and Boltzmann transport (24 atoms, 22 bands, 775 irreducible k-points): 35 s on 4 vCPUs (Intel Xeon).", "Together these used 5.5 vCPU-hours."]}}